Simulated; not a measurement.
{"formula": "Ca5Ta4O15", "space_group": "P-3c1", "property": "Seebeck coefficient against doping and temperature", "of": {"carriers": "holes"}, "method": {"name": "Boltzmann equation at a constant relaxation time, on HSE06's bands with spin–orbit coupling, as our own script fitted them to its levels and r²SCAN's", "program": "The DFT code and BoltzTraP2 26.3.1", "known_error": "In our only tests with gaps over 1 eV in r²SCAN, on three oxides and TiCoSb, whose gaps reach 2.2 eV, it fell short of all 14 measured coefficients, typically by a third. Our checks add no k-points between the lines that a note describes, so a value can occasionally be off by several times what they show, above all where many bands cross near an edge, as in a supercell."}, "notes": ["Each mass is that of one parabolic band with as many holes and the same conductivity or Seebeck coefficient.", "The values without an axis are for grains of all orientations side by side.", "While one sign of carrier conducts, the coefficient depends on how the relaxation time changes with energy, and not on its length. The second set of values has scattering in proportion to the density of states, which in doped crystals missed measurements by more, nearly always falling short, and sometimes had the wrong sign.", "The highest power factor is sought among the dopings of 10¹⁷ to 10²¹ per cm³ that give the coefficient the carriers' own sign, and leave the Fermi level within 0.5 eV of the gap.", "Doping only moves the Fermi level in the static crystal's bands, which is crude at 10²¹ per cm³. Phonon drag and polarons are left out, and whether the crystal can be so doped or so heated isn't calculated.", "The remaining notes are on the crystal's structure and ground state.", "In a wide-gap oxide of Ti, V, Nb, Ta, Mo or W, the gap in r²SCAN is typically 0 to 15% below the measured edge of absorption, by our tests."], "caution": "Some of these results are doubtful; see the notes after them.", "structure": {"cell": {"a": 5.506, "c": 22.698}, "sites": [["Ca", "2a", 0, 0, 0.25], ["Ca", "4d", "1/3", "2/3", 0.0194], ["Ca", "4d", "1/3", "2/3", 0.3671], ["Ta", "4c", 0, 0, 0.0927], ["Ta", "4d", "1/3", "2/3", 0.198], ["O", "6f", 0.4251, 0, 0.25], ["O", "12g", 0.0657, 0.3339, 0.444], ["O", "12g", 0.0823, 0.3248, 0.6549]], "relaxed_in": "r²SCAN", "starting_structure": "a guess, made by putting other elements into another crystal's structure, and relaxing or resizing it with learned potentials"}, "values": {"net_doping_per_cm3": [1e+18, 1e+19, 1e+20, 1e+21], "seebeck_coefficient_microvolt_per_K": {"300 K": [800, 602, 403, 204], "600 K": [855, 656, 458, 260], "900 K": [890, 691, 493, 295]}, "seebeck_coefficient_with_scattering_by_density_of_states_microvolt_per_K": {"300 K": [782, 584, 386, 190], "600 K": [850, 652, 453, 256], "900 K": [891, 692, 494, 297]}, "seebeck_coefficient_by_axis_microvolt_per_K": {"a": {"300 K": [799, 601, 402, 202], "600 K": [852, 654, 455, 257], "900 K": [888, 690, 491, 293]}, "c": {"300 K": [null, null, null, null], "600 K": [null, null, null, null], "900 K": [null, null, null, null]}}, "conductivity_over_relaxation_time_1e18_per_ohm_m_s": {"300 K": [null, null, null, null], "600 K": [null, null, null, null], "900 K": [null, null, null, null]}, "conductivity_over_relaxation_time_by_axis_1e18_per_ohm_m_s": {"a": {"300 K": [0.0023, 0.023, 0.23, 2.1], "600 K": [0.0013, 0.013, 0.13, 1.3], "900 K": [0.00098, 0.0098, 0.098, 0.94]}, "c": {"300 K": [null, null, null, null], "600 K": [null, null, null, null], "900 K": [null, null, null, null]}}, "fermi_level_below_the_valence_band_top_eV": {"300 K": [-0.2, -0.14, -0.08, -0.01], "600 K": [-0.44, -0.32, -0.2, -0.08], "900 K": [-0.69, -0.52, -0.34, -0.15]}, "conductivity_mass_in_electron_masses": {"300 K": [null, null, null, null], "600 K": [null, null, null, null], "900 K": [null, null, null, null]}, "seebeck_mass_in_electron_masses": {"300 K": [11, 11, 11, 10], "600 K": [8.2, 8.2, 8.2, 7.9], "900 K": [7.2, 7.2, 7.1, 7.0]}, "highest_power_factor_over_relaxation_time_1e10_W_per_m_K2_s": {"300 K": null, "600 K": null, "900 K": null}, "doping_at_that_power_factor_per_cm3": {"300 K": null, "600 K": null, "900 K": null}, "seebeck_coefficient_at_that_power_factor_microvolt_per_K": {"300 K": null, "600 K": null, "900 K": null}, "gap_of_these_bands_eV": 5.19}, "ground_state": {"method": "r²SCAN", "program": "dft", "energy_above_hull_meV_per_atom": 3, "magnetic_order": "none"}, "notes_on_the_results": {"notes": ["The holes are so heavy that they may hop rather than move in bands, which the calculation assumes.", "The bands are r²SCAN's, corrected by a fit to HSE06's own levels at 23 k-points. Near the edges the fit misses a point that is left out of it by about 3 meV, on average.", "The bands have a gap of 5.19 eV, against a gap of 4.14 eV in r²SCAN with spin–orbit coupling.", "The sums count the calculated bands' states within 1.2 eV of the band edges, with BoltzTraP2's limit on the Fermi function's argument (fd._FD_XMAX) set to 60. For the second set, our script finds the mean squared velocity at each energy in bins of 0.005 meV, on up to eight randomly shifted k-meshes.", "BoltzTraP2 interpolated the bands from 116 k-points that symmetry leaves distinct, and misses further points near the edges by about 5 meV. The crystal's lattice planes lie up to 22.7 Å apart, so each k-point near a band edge was put on a line of 16 across the zone, at right angles to those planes. As a check, the sums were repeated with lines of half as many, and with a Fourier series that is smoother from one line to the next, each time with other random shifts. That changes the given tables of Seebeck coefficients and conductivities by 4% or less, with a coefficient's size taken as at least 86 μV/K and at most 500. Any that it changes by over 5%, or doesn't give, is null, as is an axis's coefficient wherever its conductivity is. So is any mass or power factor that rests on one, or itself changes by over 10%, or whose best doping isn't settled.", "The remaining notes are on the crystal's structure and ground state.", "Learned potentials relaxed some other structures of this formula and put them higher, and DFT didn't calculate them, so one may still be lower."]}, "run_times": {"this_property": ["r²SCAN+SOC single point with band energies, 4 runs (48 atoms, 16 k-points): from 37 s (bands at 3 k-points) to 2.2 min (bands at 23 k-points) on 16 vCPUs (Intel Xeon), summing to 4.9 min.", "Gaussian-process model of a hybrid's correction to the bands, 3 runs: 1 to 2 s each on 4 vCPUs, summing to 4 s.", "HSE06+SOC single point with band energies, 4 runs (48 atoms, 9 k-points, light settings): from 3.4 min (bands at 2 k-points) to 8.0 min (bands at 6 k-points) on 32 vCPUs (Intel Xeon), summing to 25 min.", "r²SCAN+SOC single point with band energies, 3 runs (48 atoms, 16 k-points): from 94 s (bands at 34 k-points) to 4.6 min (bands at 33 k-points) on 16 vCPUs (Intel Xeon), summing to 9.7 min.", "BoltzTraP2, band interpolation and Boltzmann transport, 3 runs (48 atoms, 45 bands): from 34 s (60 irreducible k-points) to 86 s (116 irreducible k-points) on 4 vCPUs (AMD EPYC), summing to 3.3 min.", "Together these used 17 vCPU-hours."]}}